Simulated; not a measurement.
{"formula": "Ti2Cr2C3", "space_group": "C2/m", "property": "electric field gradients and quadrupole couplings", "method": {"name": "r²SCAN", "program": "dft", "known_error": "In our tests on 74 crystals, none a known magnet or with a U, 83 quadrupole couplings lay typically 10% from the measured ones, but small ones can be far off, and in four salts with nearly degenerate d orbitals Fe's Mössbauer splittings were mostly 1.6 to 3 times too large."}, "notes": ["The gradients are for atoms at rest. Vzz is the tensor's principal value of largest size. A coupling is the size of eQVzz/h, for the isotope's tabulated quadrupole moment Q (Stone, IAEA, INDC(NDS)-0833, 2021). A site's number counts its element's sites in the structure's order.", "The gradients are those of the magnetic state, whose order, uneven filling of the orbitals or slight distortion can give a site a gradient or an asymmetry that the structure's symmetry forbids. Where it makes a site's atoms differ, the largest is given. An NQR line leaves out the hyperfine field of that order, which would split it.", "The remaining notes are on the crystal's structure and ground state.", "r²SCAN puts the magnetic metals Cr, Fe and Co too low in energy beside many of their compounds, so one that has been made can seem unstable, most of all where that element is among its competing phases.", "r²SCAN can give a metal moments that are too large, or that the real one lacks, and can choose the wrong order."], "caution": "Some of these results are doubtful; see the notes after them.", "structure": {"cell": {"a": 10.034, "b": 2.995, "c": 5.098, "beta": 106.27}, "sites": [["Ti", "4i", 0.382, 0, 0.1383], ["Cr", "4i", 0.1477, 0, 0.3466], ["C", "2a", 0, 0, 0], ["C", "4i", 0.2438, 0, 0.7428]], "relaxed_in": "r²SCAN", "starting_structure": "a calculated one, made by putting other elements into a structure from the Materials Project or the Crystallography Open Database and relaxing it with the learned potential PET-OMat"}, "values": {"sites": {"Ti": {"Vzz_1e21_V_per_m2": 3.71, "asymmetry": 0.09, "Vzz_axis": "towards a neighbouring C", "isotope": "49Ti", "quadrupole_coupling_size_MHz": 22.1, "highest_NQR_line_MHz": 4.74}, "Cr": {"Vzz_1e21_V_per_m2": -4.84, "asymmetry": 0.28, "isotope": "53Cr", "quadrupole_coupling_size_MHz": 17.6, "highest_NQR_line_MHz": 8.89}, "C1": {"Vzz_1e21_V_per_m2": -0.73, "asymmetry": 0.22}, "C2": {"Vzz_1e21_V_per_m2": -0.44, "asymmetry": 0.23}}}, "ground_state": {"method": "r²SCAN", "program": "dft", "energy_above_hull_meV_per_atom": 27, "magnetic_order": "antiferromagnetic"}, "notes_on_the_results": {"notes": ["At Cr, C1 and C2, a coarser mesh of k-points may change the gradient by up to a quarter, or by 0.04 × 10²¹ V/m² where it is small.", "The remaining notes are on the crystal's structure and ground state.", "In its magnetic order, a distortion strains the crystal by up to 0.2%, which is averaged out in the structure that is given."]}, "run_times": {"this_property": ["r²SCAN single point with electric field gradients, 2 runs (14 atoms, spin-polarised): 77 s (630 k-points) and 3.3 min (1,320 k-points) on 16 vCPUs (AMD EPYC)."]}}